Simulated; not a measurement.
{"series": "Ions by the loss of O from IrOₙ, in the gas", "what_changes": "the number of O ligands, n", "about": "These values are gathered from the members' own records, and the series may have further members that aren't given here. A pair of members is compared in the methods that have both. The methods disagree on it if two put it in opposite orders, each by more than any stated margin, and it's otherwise too close to tell if one is within that margin. Signs are counted likewise. A percentage is null where the mean size is within the margin. Agreement between methods doesn't show that they're right.", "quantities": [{"quantity": "the threshold at 0 K of dissociative attachment, with the electron on what is lost, in eV", "methods_and_checks": ["A threshold is the least energy that an electron has to bring for the parts at rest, with no barrier or resonance calculated, and a negative one means that the step gives out energy. Single points in PySCF, in a triple-zeta basis with diffuse functions (quadruple zeta for CCSD(T)), on ωB97X-D3(BJ) structures, with a shared spin–orbit shift and, unless the value is vertical, zero-point energy. A member may never have been made. Each ion has the lowest form that any start reached. Other isomers weren't searched for, and may lie lower. Thresholds of attachment aren't checked against measurements."], "members": [{"member": "e⁻ + IrO → Ir + O⁻", "note": "The methods disagree on the spin of IrO: the doublet is lower in r²SCAN-D4, by up to 0.04 eV. The relaxed IrO is taken as the quartet in every method. The spin–orbit shift, which is only rough for a transition metal's ions, is 0.13 eV for this value.", "ωB97M-V": 3.07, "PBE0-D3(BJ)": 3.2, "r²SCAN-D4": 3.45, "B2GP-PLYP-D3(BJ)": 3.42, "CCSD(T)": 3.24}, {"member": "e⁻ + IrO2 → IrO + O⁻", "note": "The methods disagree on the spin of IrO: the doublet is lower in r²SCAN-D4, by up to 0.04 eV. The relaxed IrO is taken as the quartet in every method. ωB97M-V is 0.58 eV from CCSD(T) for this value, so the main value is unsure. Its own record has more doubts.", "ωB97M-V": 3.76, "PBE0-D3(BJ)": 3.91, "r²SCAN-D4": 4.29, "B2GP-PLYP-D3(BJ)": 4.4, "CCSD(T)": 4.34}, {"member": "e⁻ + IrO3 → IrO2 + O⁻", "note": "In the reference determinant of CCSD(T), IrO3 is a mixture of spins (⟨S²⟩ is 1.14, against 0.75 for a pure doublet), which makes CCSD(T) and B2GP-PLYP-D3(BJ) less sure.", "ωB97M-V": 2.63, "PBE0-D3(BJ)": 3.02, "r²SCAN-D4": 3.57, "B2GP-PLYP-D3(BJ)": 2.24, "CCSD(T)": 2.77}, {"member": "e⁻ + IrO4 → IrO3 + O⁻", "note": "ωB97M-V is 0.73 eV from CCSD(T) for this value, so the main value is unsure. CCSD(T) is unsure, since its triples move it by 1.04 eV for this value. Its own record has more doubts.", "ωB97M-V": 0.5, "PBE0-D3(BJ)": 0.97, "r²SCAN-D4": 1.52, "B2GP-PLYP-D3(BJ)": 2.4, "CCSD(T)": 1.23}], "agreement": {"margin": 0.05, "all methods": {"on_each_member's_sign": {"agree": 4, "disagree": 0}, "on_each_pair's_order": {"agree": 4, "disagree": 2}}, "PBE0-D3(BJ) against ωB97M-V": {"on_each_member's_sign": {"agree": 4, "disagree": 0}, "on_each_pair's_order": {"agree": 6, "disagree": 0}, "mean_difference": 0.285, "mean_absolute_difference_as_percent_of_the_mean_size": 11.4, "mean_absolute_difference_in_changes_between_members_as_percent_of_their_mean_size": 12.3}, "r²SCAN-D4 against ωB97M-V": {"on_each_member's_sign": {"agree": 4, "disagree": 0}, "on_each_pair's_order": {"agree": 5, "disagree": 1}, "mean_difference": 0.718, "mean_absolute_difference_as_percent_of_the_mean_size": 28.8, "mean_absolute_difference_in_changes_between_members_as_percent_of_their_mean_size": 22.8}, "B2GP-PLYP-D3(BJ) against ωB97M-V": {"on_each_member's_sign": {"agree": 4, "disagree": 0}, "on_each_pair's_order": {"agree": 5, "disagree": 1}, "mean_difference": 0.625, "mean_absolute_difference_as_percent_of_the_mean_size": 32.9, "mean_absolute_difference_in_changes_between_members_as_percent_of_their_mean_size": 70.1}, "CCSD(T) against ωB97M-V": {"on_each_member's_sign": {"agree": 4, "disagree": 0}, "on_each_pair's_order": {"agree": 6, "disagree": 0}, "mean_difference": 0.405, "mean_absolute_difference_as_percent_of_the_mean_size": 16.3, "mean_absolute_difference_in_changes_between_members_as_percent_of_their_mean_size": 21.3}}}, {"quantity": "the threshold at 0 K of dissociative ionisation, in eV", "methods_and_checks": ["A threshold is the least energy that an electron has to bring for the parts at rest, with no barrier or resonance calculated, and a negative one means that the step gives out energy. Single points in PySCF, in a triple-zeta basis with diffuse functions (quadruple zeta for CCSD(T)), on ωB97X-D3(BJ) structures, with a shared spin–orbit shift and, unless the value is vertical, zero-point energy. A member may never have been made. Each ion has the lowest form that any start reached. Other isomers weren't searched for, and may lie lower. The check that follows covers only the members that are marked as within it. On 16 measured thresholds of dissociative ionisation (of halomethanes, three hydrides and three carbonyls), ωB97M-V is off by a mean of 0.25 eV (2.1%), which passes the limit of 3% that was set beforehand, as do its trends."], "members": [{"member": "e⁻ + IrO → Ir⁺ + O + 2 e⁻", "note": "The methods disagree on the spin of IrO: the doublet is lower in r²SCAN-D4, by up to 0.04 eV. The relaxed IrO is taken as the quartet in every method. The methods disagree on the spin of Ir⁺: the triplet is lower in ωB97M-V, by up to 0.13 eV. The relaxed Ir⁺ is taken as the quintet in every method. Its own record has more doubts.", "ωB97M-V": 13.4, "PBE0-D3(BJ)": 13.43, "r²SCAN-D4": 13.78, "B2GP-PLYP-D3(BJ)": 13.61, "CCSD(T)": 13.3}, {"member": "e⁻ + IrO2 → IrO⁺ + O + 2 e⁻", "note": "ωB97M-V is 0.40 eV from CCSD(T) for this value, so the main value is unsure. CCSD(T) is unsure, since its triples move it by 1.09 eV for this value. Its own record has more doubts.", "ωB97M-V": 14.59, "PBE0-D3(BJ)": 14.55, "r²SCAN-D4": 14.92, "B2GP-PLYP-D3(BJ)": 15.24, "CCSD(T)": 15.0}, {"member": "e⁻ + IrO3 → IrO2⁺ + O + 2 e⁻", "note": "The double hybrid lies 0.91 eV outside the other functionals' range for this value. Either side may be wrong, as where one determinant describes a species badly. In the reference determinant of CCSD(T), IrO3 is a mixture of spins (⟨S²⟩ is 1.14, against 0.75 for a pure doublet), which makes CCSD(T) and B2GP-PLYP-D3(BJ) less sure.", "ωB97M-V": 14.73, "PBE0-D3(BJ)": 14.96, "r²SCAN-D4": 15.45, "B2GP-PLYP-D3(BJ)": 13.82, "CCSD(T)": 14.51}, {"member": "e⁻ + IrO4 → IrO3⁺ + O + 2 e⁻", "note": "CCSD(T) is unsure, since its triples move it by 0.70 eV for this value.", "ωB97M-V": 12.64, "PBE0-D3(BJ)": 13.03, "r²SCAN-D4": 13.52, "B2GP-PLYP-D3(BJ)": 13.04, "CCSD(T)": 12.76}], "agreement": {"margin": 0.05, "all methods": {"on_each_member's_sign": {"agree": 4, "disagree": 0}, "on_each_pair's_order": {"agree": 5, "disagree": 1}}, "PBE0-D3(BJ) against ωB97M-V": {"on_each_member's_sign": {"agree": 4, "disagree": 0}, "on_each_pair's_order": {"agree": 6, "disagree": 0}, "mean_difference": 0.152, "mean_absolute_difference_as_percent_of_the_mean_size": 1.2, "mean_absolute_difference_in_changes_between_members_as_percent_of_their_mean_size": 20.0}, "r²SCAN-D4 against ωB97M-V": {"on_each_member's_sign": {"agree": 4, "disagree": 0}, "on_each_pair's_order": {"agree": 6, "disagree": 0}, "mean_difference": 0.577, "mean_absolute_difference_as_percent_of_the_mean_size": 4.2, "mean_absolute_difference_in_changes_between_members_as_percent_of_their_mean_size": 26.7}, "B2GP-PLYP-D3(BJ) against ωB97M-V": {"on_each_member's_sign": {"agree": 4, "disagree": 0}, "on_each_pair's_order": {"agree": 5, "disagree": 1}, "mean_difference": 0.0875, "mean_absolute_difference_as_percent_of_the_mean_size": 3.9, "mean_absolute_difference_in_changes_between_members_as_percent_of_their_mean_size": 65.3}, "CCSD(T) against ωB97M-V": {"on_each_member's_sign": {"agree": 4, "disagree": 0}, "on_each_pair's_order": {"agree": 5, "disagree": 1}, "mean_difference": 0.0525, "mean_absolute_difference_as_percent_of_the_mean_size": 1.5, "mean_absolute_difference_in_changes_between_members_as_percent_of_their_mean_size": 28.3}}}, {"quantity": "the threshold at 0 K of dissociative attachment, with the electron on what remains, in eV", "methods_and_checks": ["A threshold is the least energy that an electron has to bring for the parts at rest, with no barrier or resonance calculated, and a negative one means that the step gives out energy. Single points in PySCF, in a triple-zeta basis with diffuse functions (quadruple zeta for CCSD(T)), on ωB97X-D3(BJ) structures, with a shared spin–orbit shift and, unless the value is vertical, zero-point energy. A member may never have been made. Each ion has the lowest form that any start reached. Other isomers weren't searched for, and may lie lower. Thresholds of attachment aren't checked against measurements."], "members": [{"member": "e⁻ + IrO → Ir⁻ + O", "note": "The methods disagree on the spin of IrO: the doublet is lower in r²SCAN-D4, by up to 0.04 eV. The relaxed IrO is taken as the quartet in every method.", "ωB97M-V": 3.15, "PBE0-D3(BJ)": 3.16, "r²SCAN-D4": 3.35, "B2GP-PLYP-D3(BJ)": 3.3, "CCSD(T)": 2.97}, {"member": "e⁻ + IrO2 → IrO⁻ + O", "note": "CCSD(T) is unsure, since its triples move it by 0.69 eV for this value.", "ωB97M-V": 3.34, "PBE0-D3(BJ)": 3.31, "r²SCAN-D4": 3.56, "B2GP-PLYP-D3(BJ)": 3.76, "CCSD(T)": 3.54}, {"member": "e⁻ + IrO3 → IrO2⁻ + O", "note": "In the reference determinant of CCSD(T), IrO3 is a mixture of spins (⟨S²⟩ is 1.14, against 0.75 for a pure doublet), which makes CCSD(T) and B2GP-PLYP-D3(BJ) less sure.", "ωB97M-V": 0.59, "PBE0-D3(BJ)": 0.93, "r²SCAN-D4": 1.55, "B2GP-PLYP-D3(BJ)": 0.18, "CCSD(T)": 0.57}, {"member": "e⁻ + IrO4 → IrO3⁻ + O", "note": "ωB97M-V is 0.79 eV from CCSD(T) for this value, so the main value is unsure. CCSD(T) is unsure, since its triples move it by 1.31 eV for this value.", "ωB97M-V": -1.36, "PBE0-D3(BJ)": -0.88, "r²SCAN-D4": -0.05, "B2GP-PLYP-D3(BJ)": -0.03, "CCSD(T)": -0.57}], "agreement": {"margin": 0.05, "all methods": {"on_each_member's_sign": {"agree": 3, "disagree": 0, "too_close_to_tell": 1}, "on_each_pair's_order": {"agree": 6, "disagree": 0}}, "PBE0-D3(BJ) against ωB97M-V": {"on_each_member's_sign": {"agree": 4, "disagree": 0}, "on_each_pair's_order": {"agree": 6, "disagree": 0}, "mean_difference": 0.2, "mean_absolute_difference_as_percent_of_the_mean_size": 10.2, "mean_absolute_difference_in_changes_between_members_as_percent_of_their_mean_size": 11.2}, "r²SCAN-D4 against ωB97M-V": {"on_each_member's_sign": {"agree": 3, "disagree": 0, "too_close_to_tell": 1}, "on_each_pair's_order": {"agree": 6, "disagree": 0}, "mean_difference": 0.673, "mean_absolute_difference_as_percent_of_the_mean_size": 31.9, "mean_absolute_difference_in_changes_between_members_as_percent_of_their_mean_size": 24.4}, "B2GP-PLYP-D3(BJ) against ωB97M-V": {"on_each_member's_sign": {"agree": 3, "disagree": 0, "too_close_to_tell": 1}, "on_each_pair's_order": {"agree": 6, "disagree": 0}, "mean_difference": 0.372, "mean_absolute_difference_as_percent_of_the_mean_size": 27.4, "mean_absolute_difference_in_changes_between_members_as_percent_of_their_mean_size": 33.0}, "CCSD(T) against ωB97M-V": {"on_each_member's_sign": {"agree": 4, "disagree": 0}, "on_each_pair's_order": {"agree": 6, "disagree": 0}, "mean_difference": 0.198, "mean_absolute_difference_as_percent_of_the_mean_size": 14.1, "mean_absolute_difference_in_changes_between_members_as_percent_of_their_mean_size": 18.8}}}]}